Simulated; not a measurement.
{"formula": "La6NiPt2", "space_group": "P2_1/c", "property": "magnetic ground state among collinear orders", "method": {"name": "r²SCAN", "program": "dft", "known_error": "On metals with no moment on V to Ni or in an f shell in our tests, it told rightly whether a magnet has a net moment or is an antiferromagnet in 4 of 7, gave moments to 7 of 18 that have no magnetic order, and made weak magnets' moments several times too large. Its competing phases and elements may have used any of our builds. Put on one zero, their energies agreed within 0.13 meV per atom in nine of ten, but about one magnetic run in fifty ended in another state."}, "notes": ["The moments are spins alone, and a site's is that within a sphere whose radius is about 0.4 of its atom's shortest bond.", "A label such as La1 counts that element's sites, in the structure's order.", "The values with spin–orbit coupling rest on a further run, with no atom moved and the spins started along c. All the others leave it out."], "caution": "Some of these results are doubtful; see the notes after them.", "structure": {"cell": {"a": 6.938, "b": 7.466, "c": 12.269, "beta": 119.97}, "sites": [["La", "4e", 0.0979, 0.0435, 0.254], ["La", "4e", 0.2548, 0.6722, 0.0777], ["La", "4e", 0.3797, 0.1772, 0.0656], ["Ni", "2a", 0, 0, 0], ["Pt", "4e", 0.3279, 0.1161, 0.7755]], "relaxed_in": "r²SCAN", "starting_structure": "a calculated one from the Alexandria database"}, "values": {"magnetic_order": "ferromagnetic", "kind_of_order_is_decided_in_this_method": false, "net_moment_μB_per_formula_unit": 0.64, "magnetisation_T": 0.027, "site_moments_μB": {"La1": 0.03, "La2": 0.04}, "spin_polarisation_at_fermi_level_percent": -6, "with_spin_orbit": {"net_spin_moment_μB_per_formula_unit": 0.63}, "without_it_on_the_same_k_points": {"net_spin_moment_μB_per_formula_unit": 0.67}, "list_of_orders": [{"order": "parallel spins", "energy_meV_per_magnetic_atom": 0}, {"order": "no moments", "energy_meV_per_magnetic_atom": 2.0}]}, "ground_state": {"method": "r²SCAN", "program": "dft", "energy_above_hull_meV_per_atom": 39}, "notes_on_the_results": {"notes": ["By their coarse meshes of k-points, the list's energies can be several meV off.", "The polarisation is averaged over about 0.1 eV, and is negative since it favours the minority spin.", "The magnetic order is undecided, since the lowest states are too close to rank with confidence. One of them has no moments, and the values are for another. DFT often gives a metal weak moments that the real one lacks, so this one's may not be real.", "No state is clearly lower than this one, of those found from 11 collinear starts. The list's distances and energies, per magnetic atom, are from rougher runs with fewer k-points, on the structure relaxed from parallel spins. With the full k-points, and relaxed only where that promised a gain, the best other state lies 2.5 meV per magnetic atom higher. Most of the moment lies outside the spheres of the atoms that count as magnetic, so these energies aren't couplings between those atoms' spins. One rougher run, whose opposed spins are slight within the atomic spheres, ended 0.9 meV per magnetic atom below parallel spins, and isn't counted among the other states. The atoms that count as magnetic here are 2/3 of the La and all of the Ni."]}}